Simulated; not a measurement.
{"formula": "Nb6MnCu", "space_group": "I4/mmm", "property": "magnetic ground state among collinear orders", "method": {"name": "r²SCAN", "program": "dft", "known_error": "On metals of V to Ni other than oxides and halides in our tests, it told rightly whether a magnet has a net moment or is an antiferromagnet in 82 of 96, made strong magnets' net moments 14% too large on average, and gave moments to 13 of 22 that have no magnetic order. Its competing phases and elements may have used any of our builds. Put on one zero, their energies agreed within 0.13 meV per atom in nine of ten, but about one magnetic run in fifty ended in another state."}, "notes": ["The moments are spins alone, and a site's is that within a sphere whose radius is about 0.4 of its atom's shortest bond.", "A label such as Nb1 counts that element's sites, in the structure's order.", "Plain r²SCAN's moments in the antiferromagnetic metals that we tested were about right where the measured ones are large, but 1 to 2 μB too high where those are about 2 μB or less. Plain r²SCAN also gives moments, small or large, to many metals that have no magnetic order."], "caution": "Some of these results are doubtful; see the notes after them.", "values": {"magnetic_order": "antiferromagnetic", "kind_of_order_is_decided_in_this_method": true, "net_moment_μB_per_formula_unit": 0.0, "site_moments_μB": {"Nb1": [0.05, -0.05], "Mn": [3.33, -3.33]}, "list_of_orders": [{"order": "the ground state's order (spins opposed in all of the Mn–Mn pairs at 4.72 Å and half at 6.90 Å)", "energy_meV_per_magnetic_atom": -33}, {"order": "spins opposed in half of the Mn–Mn pairs at 4.72 Å and half at 6.90 Å", "energy_meV_per_magnetic_atom": -7.5}, {"order": "spins opposed in none of the Mn–Mn pairs at 4.72 Å and all at 6.90 Å", "energy_meV_per_magnetic_atom": -0.5}, {"order": "parallel spins", "energy_meV_per_magnetic_atom": 0}]}, "structure": {"cell": {"a": 4.71, "c": 12.133}, "sites": [["Nb", "4e", 0, 0, 0.2462], ["Nb", "8g", 0, 0.5, 0.1215], ["Mn", "2a", 0, 0, 0], ["Cu", "2b", 0, 0, 0.5]], "relaxed_in": "r²SCAN", "starting_structure": "a calculated one from the Alexandria database"}, "ground_state": {"method": "r²SCAN", "program": "dft", "energy_above_hull_meV_per_atom": 110}, "notes_on_the_results": {"notes": ["By their coarse meshes of k-points, the list's energies can be several meV off.", "Spins are opposed in all of the Mn–Mn pairs at 4.71 Å and in none at 6.66 Å. The spins form alternating (110) layers, 3.3 Å apart.", "This is the lowest state found from four collinear starts. The list's distances and energies, per Mn, are from rougher runs with fewer k-points, on the structure relaxed from parallel spins. With the two compared states relaxed and with the full k-points, this state lies 39 meV per Mn below parallel spins.", "In its magnetic order, a distortion strains the crystal by up to 0.5%, which is averaged out in the structure that is given."]}}